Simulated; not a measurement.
{"formula": "CaHf2Pd3", "space_group": "P4/mmm", "property": "Bader charges", "method": {"name": "r²SCAN, with Bader's analysis of the density", "program": "our DFT code", "known_error": "In our tests on over 100 crystals, our DFT code's and VASP's mean charges of an element differed by 0.01 e in the median, and by about 0.3 e at most, in perchlorates, where our DFT code's match a calculation with all the electrons."}, "notes": ["Sites are numbered by element in the order of the structure's list, and are given only where an element's atoms differ by 0.05 e or more.", "A Bader charge is not an oxidation state: in a salt it's usually smaller, and in an alloy it also counts how the atoms share the space.", "Our own script averages the atoms' charges, and gives any maximum of the density on a bond between two like atoms of a non-metal or metalloid to those atoms.", "Electrons between the atoms, as in an electride, count as an atom's unless the density has a maximum there.", "The values leave out spin–orbit coupling."], "values": {"mean_charges_e": {"Ca": 1.34, "Hf": 1.68, "Pd": -1.57}, "charges_of_unlike_sites_e": {"Pd1": -1.46, "Pd2": -1.62}, "mean_basin_volumes_Å3": {"Ca": 14.7, "Hf": 13.9, "Pd": 25.3}}, "structure": {"cell": {"a": 3.369, "c": 10.428}, "sites": [["Ca", "1a", 0, 0, 0], ["Hf", "2g", 0, 0, 0.3405], ["Pd", "1d", 0.5, 0.5, 0.5], ["Pd", "2h", 0.5, 0.5, 0.2115]], "relaxed_in": "r²SCAN", "starting_structure": "a calculated one from the Alexandria database"}, "ground_state": {"method": "r²SCAN", "program": "our DFT code", "energy_above_hull_meV_per_atom": 18, "magnetic_order": "none"}, "run_times": {"this_property": ["Our DFT code, r²SCAN single point with Bader charges (6 atoms, 726 k-points): 18 s on 4 vCPUs (AMD EPYC)."]}}